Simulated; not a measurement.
{"material": "P-3m1 Ni₂In₃(10-10) on Pmmn Ag₃Sn(100)", "family": "joints between two conductors", "design": {"substrate": "Ag3Sn", "film": "Ni2In3", "fit": 1}, "method": "One abrupt interface between two stoichiometric slabs in vacuum, at 0 K, with the film strained to the substrate. Indices are on the axes of each space group's standard setting. Each crystal was relaxed beforehand in r²SCAN+rVV10 in VASP. The learned potential PET-MAD ranked its faces and endings, and with D3 chose the arrangement, and but for magnetic metals and some other magnets set the film's thinning and inner displacements and each slab's far face, which DFT holds as they are. r²SCAN+rVV10 in our DFT code (PAW, 480 eV, dipole correction) relaxed up to 6 Å on each side of the interface, and the same atoms of each slab alone, for up to three pairs of endings. The values are those of the pair with the highest work of separation less the cost of its two cuts, which is the potential's less what the bare slabs gain in DFT.", "check_against_measurements": {"summary": "The works were compared with published values for 30 pairs. The 6 pairs of solid elements, whose values rest on estimated surface energies, were 0.27 J/m² off (root mean square), but the 24 of a metal on a carbide, nitride or boride, mostly measured as liquid drops and then raised by 28% (the median by which the solid metals' calculated surface energies exceed their liquids' measured surface tensions), were 1.3 J/m² too high on average, and their differences hardly beat predicting none (1.15 against 1.26 J/m²). The work functions of 41 faces, nearly all of elements, were 0.31 eV off, and 0.11 eV too low on average. Works between other compounds, and the distance, are unchecked. About a fifth of the library was added after this comparison: most of its magnets, ordered alloys and semimetals, every crystal of over 24 atoms, and those with Pr, Nd or a noble gas.", "properties": {"work of separation": {"bar": "missed, with an error in a change of 1.18 J/m², against a bar of 0.45 and 1.44 for predicting no change", "least_change_taken_as_resolved": "1.45 J/m²"}, "contact potential": {"bar": "missed, with an error in a change of 0.41 eV, against a bar of 0.30 and 0.82 for predicting no change", "least_change_taken_as_resolved": "0.45 eV"}}}, "warnings": ["Nothing tests how far the two crystals would react in time, or whether this interface could be grown. Other faces, endings or oxygen contents can give very different values."], "substrate": {"formula": "Ag3Sn", "space_group": "Pmmn", "lattice_lengths_A": [4.764, 6.022, 5.165], "face": "(100)", "cells_in_the_ending": 1, "outer_planes_before_relaxing": "Ag₃Sn, Ag₃Sn at 2.4 Å", "on_the_relaxed_bare_face": "each element's outermost atom lies at a depth of 0.0 Å for Sn and 0.2 Å for Ag", "bare_work_function_eV": 4.61}, "film": {"formula": "Ni2In3", "space_group": "P-3m1", "lattice_lengths_A": [4.377, 4.377, 5.264], "face": "(10-10)", "cells_in_the_ending": 1, "outer_planes_before_relaxing": "NiIn, NiIn at 1.3 Å, In at 2.5 Å", "on_the_relaxed_bare_face": "each element's outermost atom lies at a depth of 0.0 Å for In and 0.2 Å for Ni", "note": "The lattice lengths are the unstrained crystal's, and the bare levels the strained film's.", "bare_work_function_eV": 4.29}, "fit": "4 cells of Ni₂In₃(10-10) on 3 of Ag₃Sn(100), with [0001] along [001], in 93.3 Å² and 140 atoms; the film is strained by +3.2% and −1.9% in the plane and −0.5% along its normal", "values": {"work_of_separation_J_per_m2": 1.93, "shortest_distance_across_A": 2.54, "contact_potential_eV": -0.32}, "standard_errors": {}, "definitions": {"work_of_separation_J_per_m2": "The energy to part the interface into two relaxed slabs, with the film still strained.", "shortest_distance_across_A": "The shortest distance between an atom of the substrate and one of the film.", "contact_potential_eV": "The film's work function less the substrate's, on the bare faces that join."}, "search": ["the learned potential PET-MAD, with D3's dispersion, relaxed 32 placings of 2 pairs of endings, and has a work of separation of 2.08 J/m² for this one", "Ag₃Sn ends, before relaxing and in one cell of its face, in Ag₃Sn, Ag₃Sn at 2.4 Å", "Ni₂In₃ ends, before relaxing and in one cell of its face, in NiIn, NiIn at 1.3 Å, In at 2.5 Å"], "other_endings": ["in the same DFT with Ni₂In₃ ending in In, NiIn at 1.3 Å, NiIn at 2.5 Å, which ranks 0.46 J/m² behind: contact potential −0.40 eV and work of separation 1.47 J/m², with a bare work function of 4.21 eV for Ni₂In₃ and In–Ag nearest across (its joined cell's furthest atom, of Ag, moved 0.69 Å)"], "bonding": "shortest distance across 2.54 Å (Ni–Sn, the film's atom first); contacts within 1.17 times their covalent radii and 0.7 Å of both atoms' shortest: Ni–Sn 5.4 per nm² at 2.54–2.75 Å, Ni–Ag 9.6 per nm² at 2.65–2.91 Å, In–Ag 15.0 per nm² at 2.78–3.29 Å, In–Sn 4.3 per nm² at 2.99–3.26 Å", "structure": {"cell_A": [[5.165, 0.0, 0.0], [0.0, 18.065, 0.0], [0.0, 0.0, 40.32]], "symbols": "Ag Ag Ag Sn Ag Ag Ag Sn Ag Ag Ag Sn Ag Ag Ag Sn Ag Ag Ag Sn Ag Ag Ag Sn Ag Ag Ag Sn Ag Ag Ag Sn Ag Ag Ag Sn Ag Ag Ag Sn Ag Ag Ag Sn Ag Ag Ag Sn Ag Ag Ag Sn Ag Ag Ag Sn Ag Ag Ag Sn In Ni In Ni In In Ni In Ni In In Ni In Ni In In Ni In Ni In In Ni In Ni In In Ni In Ni In In Ni In Ni In In Ni In Ni In In Ni In Ni In In Ni In Ni In In Ni In Ni In In Ni In Ni In In Ni In Ni In In Ni In Ni In In Ni In Ni In In Ni In Ni In", "substrate_atoms": 60, "positions_from_the_learned_potential_A": [[0.9, 3.01, 7.57], [3.45, 4.54, 7.59], [3.45, 1.49, 7.59], [0.9, 0.0, 7.33], [4.31, 0.0, 9.94], [1.71, 4.56, 9.93], [1.71, 1.46, 9.93], [4.27, 3.01, 9.95], [0.89, 3.01, 12.34], [3.42, 4.52, 12.34], [3.42, 1.51, 12.34], [0.87, 0.0, 12.34], [4.25, 18.04, 14.76], [1.68, 4.49, 14.71], [1.66, 1.52, 14.71], [4.3, 3.01, 14.79], [0.86, 3.04, 17.79], [3.34, 4.46, 17.04], [3.32, 1.56, 17.02], [0.89, 17.99, 17.05], [0.9, 9.03, 7.57], [3.45, 10.56, 7.59], [3.45, 7.51, 7.59], [0.9, 6.02, 7.33], [4.31, 6.02, 9.94], [1.71, 10.58, 9.93], [1.71, 7.48, 9.93], [4.27, 9.03, 9.95], [0.89, 9.03, 12.34], [3.42, 10.54, 12.34], [3.42, 7.53, 12.34], [0.87, 6.02, 12.34], [4.24, 6.04, 14.74], [1.68, 10.57, 14.7], [1.76, 7.54, 14.69], [4.27, 9.03, 14.73], [0.86, 8.99, 17.03], [3.37, 10.56, 16.97], [3.4, 7.58, 17.32], [0.89, 6.07, 17.0], [0.9, 15.05, 7.57], [3.45, 16.58, 7.59], [3.45, 13.53, 7.59], [0.9, 12.05, 7.33], [4.31, 12.04, 9.94], [1.71, 16.6, 9.93], [1.71, 13.51, 9.93], [4.27, 15.06, 9.95], [0.89, 15.05, 12.34], [3.42, 16.56, 12.34], [3.42, 13.55, 12.34], [0.87, 12.04, 12.34], [4.3, 12.04, 14.73], [1.77, 16.56, 14.69], [1.7, 13.49, 14.7], [4.27, 15.05, 14.71], [0.87, 15.08, 16.98], [3.39, 16.49, 17.34], [3.41, 13.51, 16.98], [1.01, 12.09, 17.79], [0.95, 7.6, 32.99], [0.5, 9.86, 31.75], [3.07, 9.86, 31.88], [1.91, 7.6, 30.44], [4.49, 7.6, 30.44], [1.24, 9.85, 29.24], [0.46, 7.6, 27.98], [3.02, 7.59, 27.93], [1.92, 5.33, 26.71], [4.53, 5.34, 26.75], [1.19, 7.59, 25.47], [0.46, 9.86, 24.23], [3.02, 9.85, 24.19], [1.92, 7.6, 22.96], [4.51, 7.6, 22.95], [1.24, 5.34, 21.74], [0.37, 7.59, 20.5], [2.89, 7.63, 20.34], [1.91, 5.37, 19.22], [4.51, 5.35, 19.45], [0.95, 12.12, 32.99], [0.5, 14.38, 31.75], [3.07, 14.38, 31.88], [1.91, 12.11, 30.44], [4.49, 12.12, 30.44], [1.24, 14.37, 29.24], [0.46, 12.11, 27.98], [3.02, 12.11, 27.93], [1.92, 9.85, 26.71], [4.53, 9.85, 26.75], [1.19, 12.11, 25.47], [0.46, 14.38, 24.23], [3.02, 14.37, 24.19], [1.94, 12.11, 22.96], [4.54, 12.12, 22.98], [1.22, 9.86, 21.74], [0.51, 12.11, 20.45], [3.06, 12.12, 20.43], [1.97, 9.99, 19.26], [4.56, 9.79, 19.36], [0.95, 16.64, 32.99], [0.5, 0.83, 31.75], [3.07, 0.83, 31.88], [1.91, 16.63, 30.44], [4.49, 16.63, 30.44], [1.24, 0.82, 29.24], [0.46, 16.63, 27.98], [3.02, 16.63, 27.93], [1.92, 14.36, 26.71], [4.53, 14.37, 26.75], [1.19, 16.63, 25.47], [0.46, 0.83, 24.23], [3.02, 0.82, 24.19], [1.92, 16.62, 22.96], [4.51, 16.63, 22.96], [1.23, 14.37, 21.73], [0.38, 16.64, 20.51], [2.9, 16.59, 20.35], [2.0, 14.24, 19.25], [4.59, 14.44, 19.35], [0.95, 3.09, 32.99], [0.5, 5.35, 31.75], [3.07, 5.34, 31.88], [1.91, 3.08, 30.44], [4.49, 3.08, 30.44], [1.24, 5.34, 29.24], [0.46, 3.08, 27.98], [3.02, 3.08, 27.93], [1.92, 0.81, 26.71], [4.53, 0.82, 26.75], [1.19, 3.08, 25.47], [0.46, 5.34, 24.23], [3.02, 5.34, 24.19], [1.89, 3.08, 22.95], [4.48, 3.08, 22.93], [1.24, 0.83, 21.74], [0.35, 3.08, 20.52], [2.87, 3.08, 20.22], [1.91, 0.78, 19.23], [4.51, 0.82, 19.45]], "relaxed_positions_A": [[0.9, 3.01, 7.57], [3.45, 4.54, 7.59], [3.45, 1.49, 7.59], [0.9, 0.0, 7.33], [4.31, 0.0, 9.94], [1.71, 4.56, 9.93], [1.71, 1.46, 9.93], [4.27, 3.01, 9.95], [0.89, 3.01, 12.34], [3.42, 4.52, 12.34], [3.42, 1.51, 12.34], [0.87, 0.0, 12.34], [4.26, 18.05, 14.77], [1.69, 4.48, 14.71], [1.68, 1.52, 14.71], [4.3, 3.01, 14.81], [0.86, 3.04, 17.81], [3.34, 4.46, 17.06], [3.32, 1.56, 17.04], [0.9, 17.99, 17.08], [0.9, 9.03, 7.57], [3.45, 10.56, 7.59], [3.45, 7.51, 7.59], [0.9, 6.02, 7.33], [4.31, 6.02, 9.94], [1.71, 10.58, 9.93], [1.71, 7.48, 9.93], [4.27, 9.03, 9.95], [0.89, 9.03, 12.34], [3.42, 10.54, 12.34], [3.42, 7.53, 12.34], [0.87, 6.02, 12.34], [4.25, 6.03, 14.75], [1.68, 10.58, 14.71], [1.77, 7.53, 14.72], [4.27, 9.04, 14.73], [0.87, 9.0, 17.05], [3.38, 10.56, 16.98], [3.4, 7.58, 17.34], [0.9, 6.08, 17.03], [0.9, 15.05, 7.57], [3.45, 16.58, 7.59], [3.45, 13.53, 7.59], [0.9, 12.05, 7.33], [4.31, 12.04, 9.94], [1.71, 16.6, 9.93], [1.71, 13.51, 9.93], [4.27, 15.06, 9.95], [0.89, 15.05, 12.34], [3.42, 16.56, 12.34], [3.42, 13.55, 12.34], [0.87, 12.04, 12.34], [4.28, 12.04, 14.73], [1.77, 16.57, 14.71], [1.7, 13.49, 14.71], [4.27, 15.05, 14.7], [0.88, 15.08, 17.0], [3.4, 16.48, 17.33], [3.42, 13.52, 16.99], [1.04, 12.09, 17.81], [0.95, 7.61, 33.0], [0.5, 9.86, 31.76], [3.07, 9.86, 31.89], [1.91, 7.6, 30.45], [4.49, 7.6, 30.46], [1.24, 9.86, 29.25], [0.46, 7.6, 27.99], [3.02, 7.6, 27.94], [1.93, 5.33, 26.72], [4.53, 5.34, 26.76], [1.19, 7.6, 25.48], [0.46, 9.86, 24.24], [3.02, 9.86, 24.2], [1.91, 7.6, 22.97], [4.5, 7.6, 22.97], [1.23, 5.35, 21.76], [0.39, 7.58, 20.5], [2.9, 7.63, 20.37], [1.91, 5.34, 19.25], [4.5, 5.34, 19.47], [0.95, 12.12, 33.0], [0.5, 14.38, 31.76], [3.07, 14.38, 31.89], [1.91, 12.11, 30.45], [4.49, 12.12, 30.46], [1.24, 14.37, 29.25], [0.46, 12.12, 27.99], [3.02, 12.11, 27.94], [1.93, 9.85, 26.72], [4.53, 9.86, 26.76], [1.19, 12.11, 25.48], [0.46, 14.38, 24.24], [3.02, 14.37, 24.2], [1.93, 12.12, 22.97], [4.54, 12.12, 23.0], [1.22, 9.86, 21.75], [0.5, 12.12, 20.47], [3.06, 12.11, 20.46], [1.96, 10.0, 19.27], [4.55, 9.79, 19.38], [0.95, 16.64, 33.0], [0.5, 0.83, 31.76], [3.07, 0.83, 31.89], [1.91, 16.63, 30.45], [4.49, 16.64, 30.46], [1.24, 0.82, 29.25], [0.46, 16.63, 27.99], [3.02, 16.63, 27.94], [1.93, 14.36, 26.72], [4.53, 14.37, 26.76], [1.19, 16.63, 25.48], [0.46, 0.83, 24.24], [3.02, 0.82, 24.2], [1.91, 16.62, 22.97], [4.5, 16.63, 22.97], [1.22, 14.37, 21.74], [0.39, 16.65, 20.5], [2.91, 16.6, 20.37], [1.98, 14.22, 19.26], [4.57, 14.44, 19.37], [0.95, 3.09, 33.0], [0.5, 5.35, 31.76], [3.07, 5.34, 31.89], [1.91, 3.08, 30.45], [4.49, 3.09, 30.46], [1.24, 5.34, 29.25], [0.46, 3.08, 27.99], [3.02, 3.08, 27.94], [1.93, 0.82, 26.72], [4.53, 0.82, 26.76], [1.19, 3.08, 25.48], [0.46, 5.35, 24.24], [3.02, 5.34, 24.2], [1.89, 3.08, 22.96], [4.48, 3.08, 22.97], [1.23, 0.82, 21.76], [0.37, 3.09, 20.54], [2.89, 3.08, 20.31], [1.9, 0.81, 19.26], [4.5, 0.83, 19.47]], "largest_force_eV_per_A": 0.033}, "run_times": ["structure search with the learned potential PET-MAD and D3 (140 atoms): 240 s on 16 vCPUs (AMD EPYC).", "r²SCAN+rVV10 relaxation of a slab in our DFT code, 5 runs (60 to 140 atoms): 80 to 697 s each on 16 vCPUs (AMD EPYC).", "r²SCAN+rVV10 single point of a slab in our DFT code, 5 runs (60 to 140 atoms): 60 to 476 s each on 16 vCPUs (AMD EPYC)."]}